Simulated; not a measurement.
{"formula": "Na(BF4)2", "space_group": "C2/m", "property": "band gap", "method": {"name": "HSE06, without phonons or spin–orbit coupling", "program": "dft", "known_error": "We have no test on such magnets, and in our tests on 44 magnetic insulators of 3d metals HSE06 missed the measured gap by 0.7 eV on average."}, "notes": ["The least direct gap is taken within one spin.", "HSE06's band edges were sought on its k-mesh, at points where the ground state's bands lie at or near their edges, and where its own levels pointed to a narrower gap. So a place that symmetry doesn't fix is usually taken from those bands, and is only rough.", "Coordinates of k are in the reciprocal axes of the conventional cell.", "The remaining notes are on the crystal's structure and ground state.", "r²SCAN+rVV10 can choose the wrong magnetic order, or give one to a crystal that really has none."], "caution": "The crystal's structure or ground state is in some doubt; see the notes after the results.", "structure": {"cell": {"a": 7.059, "b": 7.386, "c": 5.47, "beta": 111.25}, "sites": [["Na", "2a", 0, 0, 0], ["B", "4i", 0.2549, 0, 0.6853], ["F", "4i", 0.2282, 0, 0.4235], ["F", "4i", 0.482, 0, 0.8118], ["F", "8j", 0.1836, 0.1528, 0.7656]], "relaxed_in": "r²SCAN+rVV10", "starting_structure": "a calculated one from the Alexandria database"}, "values": {"band_gap_eV": 2.81, "gap_type": "indirect, but nearly direct", "valence_top_at": "zone-boundary point k = (0, 0, 0.5)", "conduction_bottom_at": "near k = (0.5, 0, −0.5)", "least_direct_gap_eV": 2.83, "least_direct_gap_at": "near k = (0, 0, 0.33)", "sizes_of_the_largest_moments_within_atomic_spheres_μB": {"F": 0.41}}, "ground_state": {"method": "r²SCAN+rVV10", "program": "dft", "energy_above_hull_meV_per_atom": 75, "band_gap_eV": 1.12, "magnetic_order": "ferromagnetic", "kind_of_order_is_decided_in_this_method": false}, "notes_on_the_results": {"notes": ["Both edges belong to the minority spin.", "The remaining notes are on the crystal's structure and ground state.", "Started from a learned potential's guess instead, DFT relaxes the crystal into another form, with space group R-3m and 11.72 Å³ per atom, which is 11 meV per atom lower, and which the energy above the hull doesn't count.", "The magnetic order is undecided, since the lowest states are too close to rank with confidence."]}, "run_times": {"this_property": ["HSE06 single point with band energies (11 atoms, 48 k-points, bands at 3 k-points, spin-polarised): 16 s on 16 vCPUs (Intel Xeon)."]}}